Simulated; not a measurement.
{"series": "CH2CHCH2O* → CH2CHCHO* + H*, on the clean faces of conductors", "what_changes": "the face", "about": "These values are gathered from the members' own records, and the series may have further members that aren't given here. A pair of members is compared in the methods that have both. The methods disagree on it if two put it in opposite orders, each by more than any stated margin, and it's otherwise too close to tell if one is within that margin. Signs are counted likewise. A percentage is null where the mean size is within the margin. Agreement between methods doesn't show that they're right.", "quantities": [{"quantity": "the reaction's energy, in eV", "methods_and_checks": ["Plane-wave PAW DFT. rev-vdW-DF2 made the structures and vibrations, from starts that learned potentials proposed, and r²SCAN+rVV10, optB88-vdW and RPBE are single points on those structures. optB88-vdW is close kin to rev-vdW-DF2, so their agreement shows little, and RPBE has no dispersion, so it binds large fragments too weakly. A star marks what is adsorbed. Each fragment is alone in its cell on a clean face, where a film that grows is crowded and rough. Energies are electronic, with no zero-point energy unless they say so. Against 9 binding energies of H, O and small molecules on Ru, Rh and Ir, derived from measurements, the mean absolute error was 0.33 eV (29% of the mean size) in rev-vdW-DF2, 0.49 (43%) in r²SCAN+rVV10, 0.33 (29%) in optB88-vdW and 0.29 (25%) in RPBE. In rev-vdW-DF2, all of them were too strong. RPBE's error is mostly that of NH₃ and two alkanes, which it binds too weakly or not at all. In rev-vdW-DF2, 7 differences between them of over 0.2 eV (0.61 on average) were 25% off, and 100% had the right sign. So rev-vdW-DF2 missed our pass mark (0.2 eV and 25%, with differences under 50% off and 85% right in sign). Trends between faces are barely tested. No measured case had a halogen, a precursor or a large ligand, or was on Mo or a compound."], "members": [{"member": "Cu(111)", "rev-vdW-DF2": 0.18, "r²SCAN+rVV10": 0.06, "optB88-vdW": 0.27, "RPBE": 0.28}, {"member": "Ni(111)", "rev-vdW-DF2": -0.44, "r²SCAN+rVV10": -0.29, "optB88-vdW": -0.41, "RPBE": -0.38}, {"member": "Rh(111)", "rev-vdW-DF2": -0.68, "r²SCAN+rVV10": -0.76, "optB88-vdW": -0.6, "RPBE": -0.56}, {"member": "Ru(0001)", "rev-vdW-DF2": -0.42, "r²SCAN+rVV10": -0.48, "optB88-vdW": -0.35, "RPBE": -0.37}], "agreement": {"margin": 0.05, "all methods but RPBE": {"on_each_member's_sign": {"agree": 4, "disagree": 0}, "on_each_pair's_order": {"agree": 5, "disagree": 1}}, "all methods": {"on_each_member's_sign": {"agree": 4, "disagree": 0}, "on_each_pair's_order": {"agree": 5, "disagree": 1}}, "r²SCAN+rVV10 against rev-vdW-DF2": {"on_each_member's_sign": {"agree": 4, "disagree": 0}, "on_each_pair's_order": {"agree": 5, "disagree": 0, "too_close_to_tell": 1}, "mean_difference": -0.0275, "mean_absolute_difference_as_percent_of_the_mean_size": 23.8, "mean_absolute_difference_in_changes_between_members_as_percent_of_their_mean_size": 31.9}, "optB88-vdW against rev-vdW-DF2": {"on_each_member's_sign": {"agree": 4, "disagree": 0}, "on_each_pair's_order": {"agree": 5, "disagree": 0, "too_close_to_tell": 1}, "mean_difference": 0.0675, "mean_absolute_difference_as_percent_of_the_mean_size": 15.7, "mean_absolute_difference_in_changes_between_members_as_percent_of_their_mean_size": 7.3}, "RPBE against rev-vdW-DF2": {"on_each_member's_sign": {"agree": 4, "disagree": 0}, "on_each_pair's_order": {"agree": 5, "disagree": 0, "too_close_to_tell": 1}, "mean_difference": 0.0825, "mean_absolute_difference_as_percent_of_the_mean_size": 19.2, "mean_absolute_difference_in_changes_between_members_as_percent_of_their_mean_size": 9.6}}}, {"quantity": "the barrier, as the rise from the reactants to the highest of them, the top and the products, in eV", "methods_and_checks": ["Plane-wave PAW DFT. rev-vdW-DF2 made the structures and vibrations, from starts that learned potentials proposed, and r²SCAN+rVV10, optB88-vdW and RPBE are single points on those structures. optB88-vdW is close kin to rev-vdW-DF2, so their agreement shows little, and RPBE has no dispersion, so it binds large fragments too weakly. A star marks what is adsorbed. Each fragment is alone in its cell on a clean face, where a film that grows is crowded and rough. Energies are electronic, with no zero-point energy unless they say so. Against 15 barriers of small molecules on Ru, Rh, Ir and NiAl, derived from measurements (three are those of functionals that match molecular beams, one of them RPBE), the mean absolute error was 0.41 eV (46% of the mean size) in rev-vdW-DF2, 0.50 (55%) in r²SCAN+rVV10, 0.35 (39%) in optB88-vdW and 0.16 (18%) in RPBE. On average rev-vdW-DF2 put the 7 from the gas 0.56 eV (77%) too low, the 5 splittings on the surface 0.29 eV (31%) too low and the 3 recombinations 0.28 eV (22%) too high. In rev-vdW-DF2, 29 differences between them of over 0.2 eV (0.87 on average) were 58% off, and 86% had the right sign. So rev-vdW-DF2 missed our pass mark (0.2 eV and 25%, with differences under 50% off and 85% right in sign). RPBE met it. Trends between faces are barely tested. No measured case had a halogen, a precursor or a large ligand, or was on Mo or a silicide."], "members": [{"member": "Cu(111)", "rev-vdW-DF2": 0.88, "r²SCAN+rVV10": 0.86, "optB88-vdW": 0.99, "RPBE": 0.99}, {"member": "Ni(111)", "rev-vdW-DF2": 0.45, "r²SCAN+rVV10": 0.57, "optB88-vdW": 0.51, "RPBE": 0.48}, {"member": "Rh(111)", "rev-vdW-DF2": 0.22, "r²SCAN+rVV10": 0.21, "optB88-vdW": 0.3, "RPBE": 0.27}, {"member": "Ru(0001)", "rev-vdW-DF2": 0.47, "r²SCAN+rVV10": 0.49, "optB88-vdW": 0.49, "RPBE": 0.48}], "agreement": {"margin": 0.05, "all methods but RPBE": {"on_each_member's_sign": {"agree": 4, "disagree": 0}, "on_each_pair's_order": {"agree": 5, "disagree": 0, "too_close_to_tell": 1}}, "all methods": {"on_each_member's_sign": {"agree": 4, "disagree": 0}, "on_each_pair's_order": {"agree": 5, "disagree": 0, "too_close_to_tell": 1}}, "r²SCAN+rVV10 against rev-vdW-DF2": {"on_each_member's_sign": {"agree": 4, "disagree": 0}, "on_each_pair's_order": {"agree": 5, "disagree": 0, "too_close_to_tell": 1}, "mean_difference": 0.0275, "mean_absolute_difference_as_percent_of_the_mean_size": 8.4, "mean_absolute_difference_in_changes_between_members_as_percent_of_their_mean_size": 22.5}, "optB88-vdW against rev-vdW-DF2": {"on_each_member's_sign": {"agree": 4, "disagree": 0}, "on_each_pair's_order": {"agree": 5, "disagree": 0, "too_close_to_tell": 1}, "mean_difference": 0.0675, "mean_absolute_difference_as_percent_of_the_mean_size": 13.4, "mean_absolute_difference_in_changes_between_members_as_percent_of_their_mean_size": 14.5}, "RPBE against rev-vdW-DF2": {"on_each_member's_sign": {"agree": 4, "disagree": 0}, "on_each_pair's_order": {"agree": 5, "disagree": 0, "too_close_to_tell": 1}, "mean_difference": 0.05, "mean_absolute_difference_as_percent_of_the_mean_size": 9.9, "mean_absolute_difference_in_changes_between_members_as_percent_of_their_mean_size": 16.0}}}]}